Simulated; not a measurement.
{"step": "SiH2N(CH3)2* → N(CH3)2* + SiH2*", "face": "CoSi₂(110)", "about": "Part of a network of reactions for the thermal atomic layer deposition of CoSi2 on itself. The slab was cut from the crystal at rev-vdW-DF2's lattice (a = 5.349 Å), and is 7.6 Å thick, with its lowest 60% of atoms held and Co and Si outermost. In rev-vdW-DF2 its surface energy is 16% above that of the lowest face that was tried, (111), at chemical potentials midway between those of the film's equilibria with its two neighbouring solids. In rev-vdW-DF2's tests of this slab with Cl, CO and an adatom, a finer k-mesh than the energies' moved an energy of adsorption by up to 0.03 eV (1.8%), a wider cell (where the site was the same) by 0.02 eV (1.3%), and more held layers by 0.03 eV (1.8%), where the percentages are of those energies' mean size.", "method": "Plane-wave PAW DFT in our DFT code. rev-vdW-DF2 made the structures and vibrations, from starts that learned potentials proposed, and r²SCAN+rVV10, optB88-vdW and RPBE are single points on those structures. optB88-vdW is close kin to rev-vdW-DF2, so their agreement shows little, and RPBE has no dispersion, so it binds large fragments too weakly. A star marks what is adsorbed. Each fragment is alone in its cell on a clean face, where a film that grows is crowded and rough. Energies are electronic, with no zero-point energy unless they say so. The slab is Co30Si60, with its lowest 54 atoms held, in a cell of 1.21 nm² by 25 Å, with a dipole correction. Its k-mesh is 2×2 shifted for structures and 3×3 shifted for energies, which are extrapolated from a Gaussian smearing of 0.2 eV. Each energy had a search for lower electronic states. rev-vdW-DF2's also tested for a magnet, and the other methods have spin only where it found one. Wavenumbers are with the slab held still, so by the reduced mass the stretch of a bond to one of its atoms is too low, by up to about half where that atom is much the lighter. Reactants and products are each at their lowest found, and apart, from runs that aren't among those timed here. Atoms count as bonded within 1.22 times the sum of their covalent radii plus 0.1 Å, and hollows of different stacking aren't told apart.", "search": "The learned potential PET-MAD began 18 scans and 40 guesses with the bonds half made, and refined the lowest, which it also tried at 24 other places. Another learned potential climbed from 32 copies of the lowest tops. DFT tried 3 of the lowest paths, and a lower one may exist. Moves between sites and conformers are taken to be faster than the step. One calculator jumped between all these structures, which is the likely cause of any warning on its trajectory's energy.", "known_errors": ["Against 15 barriers of small molecules on Ru, Rh, Ir and NiAl, derived from measurements (three are those of functionals that match molecular beams, one of them RPBE), the mean absolute error was 0.41 eV (46% of the mean size) in rev-vdW-DF2, 0.50 (55%) in r²SCAN+rVV10, 0.35 (39%) in optB88-vdW and 0.16 (18%) in RPBE. On average rev-vdW-DF2 put the 7 from the gas 0.56 eV (77%) too low, the 5 splittings on the surface 0.29 eV (31%) too low and the 3 recombinations 0.28 eV (22%) too high. In rev-vdW-DF2, 29 differences between them of over 0.2 eV (0.87 on average) were 58% off, and 86% had the right sign. So rev-vdW-DF2 missed our pass mark (0.2 eV and 25%, with differences under 50% off and 85% right in sign). RPBE met it. Trends between faces are barely tested. No measured case had a halogen, a precursor or a large ligand, or was on Mo or a silicide.", "A random 162 steps were searched again on PET-MAD alone, about three times as hard and from another seed. In rev-vdW-DF2 its top was over 0.1 eV lower (about 14% of a typical barrier) in 24, and that much higher in 11. Only 10 of the lower ones were converged saddles that lead to the products, and those were at most 0.5 eV lower.", "As a test of the program alone, VASP made r²SCAN+rVV10 single points on the same structures for 1099 steps of smaller fragments without spin. Its barriers differed from our DFT code's by a mean 0.004 eV (0.6% of their mean size), and by at most 0.03."], "outcome": "The top is a saddle that was converged on DFT's forces, with a negative curvature along its mode. DFT relaxations from its two sides gave the structures before and after it. Those could stop at 0.05 eV/Å, so either may be a shelf and no true minimum.", "top_above_the_reactants_eV": {"rev-vdW-DF2": 0.72, "r²SCAN+rVV10": 0.78, "optB88-vdW": 0.68, "RPBE": 0.72, "range": "0.10 eV, 14% of their mean size (0.10 eV without RPBE)"}, "reaction_energy_eV": {"rev-vdW-DF2": -0.25, "r²SCAN+rVV10": -0.43, "optB88-vdW": -0.11, "RPBE": -0.2, "range": "0.32 eV, 129% of their mean size (0.32 eV without RPBE)", "signs": "agree"}, "rates": {"about": "By transition-state theory, at kT/h over the highest in free energy of the top and the two sides, with no tunnelling, diffusion or count of equivalent paths. Where two fragments meet, a constant is per site, and is to be multiplied by both coverages. The adsorbate's atoms vibrate harmonically on a rigid slab, with imaginary modes and those under 50 cm⁻¹ raised to that, which understates the entropy of what is loosely bound.", "°C": [200, 300, 400], "forward": {"rev-vdW-DF2_zero_point_change_to_the_top_eV": -0.08, "rev-vdW-DF2_prefactor_over_the_top_at_300_°C_per_s": "1.6e+13", "log10_rate_constant_per_s": {"rev-vdW-DF2": [6.3, 7.6, 8.5], "r²SCAN+rVV10": [5.7, 7.1, 8.1], "optB88-vdW": [6.7, 7.9, 8.8], "RPBE": [6.3, 7.6, 8.5], "range": [1.0, 0.8, 0.7], "range_without_RPBE": [1.0, 0.8, 0.7]}}, "backward": {"rev-vdW-DF2_zero_point_change_to_the_top_eV": -0.01, "rev-vdW-DF2_prefactor_over_the_top_at_300_°C_per_s": "1.7e+13", "log10_rate_constant_per_s": {"rev-vdW-DF2": [3.0, 4.8, 6.1], "r²SCAN+rVV10": [0.4, 2.7, 4.3], "optB88-vdW": [4.9, 6.4, 7.4], "RPBE": [3.6, 5.3, 6.5], "range": [4.5, 3.7, 3.1], "range_without_RPBE": [4.5, 3.7, 3.1]}}}, "in_rev-vdW-DF2": {"apart": {"SiH2N(CH3)2*": "N to 1 Si; Si to 1 Co and 1 Si", "N(CH3)2*": "N to 2 Si", "SiH2*": "Si to 1 Co and 2 Si; H to 1 Co"}, "along_the_path": {"before": {"eV_against_the_top_on_the_structures_mesh": -0.49, "parting_N5–Si10_Å": 1.97, "bonded": "N to 1 Si; Si to 1 Co and 1 Si"}, "top": {"eV_against_the_top_on_the_structures_mesh": 0.0, "parting_N5–Si10_Å": 3.12, "bonded": "N to 1 Si; Si to 1 Co and 1 Si"}, "after": {"eV_against_the_top_on_the_structures_mesh": 0.0, "parting_N5–Si10_Å": 3.25, "bonded": "N to 1 Si; Si to 1 Co and 1 Si"}}, "at_the_top": {"bonds_to_the_slab_Å": {"N5–Si(s)": [1.79], "Si10–Co(s)": [2.21], "Si10–Si(s)": [2.46]}, "own_bonds_Å": {"C1–N5": 1.46, "N5–C6": 1.47, "Si10–H11": 1.5, "Si10–H12": 1.5}, "bader_charge_e": -0.49, "bader_charges_e": {"C1": 0.32, "N5": -1.36, "C6": 0.31, "Si10": 1.48}, "work_function_eV": {"clean": 5.09, "with_it": 4.59}, "d_band_centre_of_the_bonded_atoms_when_clean_eV": -1.17, "largest_move_of_a_slab_atom_Å": 0.31, "wavenumbers_cm-1": "63 75 88 135 149 198 225 261 281 295 340 391 486 505 568 907 935 1024 1060 1104 1124 1210 1376 1400 1402 1418 1423 1445 2089 2112 2867 2879 2923 2943 2964 2998", "structure_Å": "C1 0.00 0.00 2.72; H2 -0.50 0.87 2.27; H3 -0.78 -0.74 3.00; H4 0.50 0.34 3.64; N5 0.98 -0.57 1.80; C6 1.75 -1.64 2.45; H7 2.24 -1.23 3.35; H8 2.52 -2.02 1.78; H9 1.10 -2.48 2.76; Si10 3.24 1.57 1.98; H11 4.19 0.86 2.91; H12 2.04 1.93 2.81; Si(s) 0.49 -0.70 0.08; Co(s) 3.77 2.47 0.04; Si(s) 3.26 0.16 -0.03"}}, "doubts": ["Some of these results are doubtful; see the notes after them."], "notes_on_the_results": {"doubts": ["On a rigid slab the saddle has no imaginary mode, so its lowest one is left out of the rates."]}, "run_times": ["a search for a fragment's poses with the learned potential PET-MAD (102 atoms): 676 s on 16 vCPUs (AMD EPYC).", "a search for a step's saddles with the learned potential PET-MAD (102 atoms): 2,772 s on 16 vCPUs (AMD EPYC).", "rev-vdW-DF2 search for a saddle and its ends in our DFT code, with the learned potential PET-MAD choosing the steps, 2 runs (102 atoms): 892 to 1,033 s each on 16 vCPUs (AMD EPYC, Intel Xeon).", "rev-vdW-DF2 relaxation of a slab in our DFT code (90 atoms): 25 s on 16 vCPUs (AMD EPYC).", "rev-vdW-DF2 single point on a slab in our DFT code, with a search for lower electronic states, 3 runs (90 to 102 atoms): 59 to 470 s each on 16 vCPUs (AMD EPYC, Intel Xeon).", "r²SCAN+rVV10 single point on a slab in our DFT code, with a search for lower electronic states, 2 runs (90 to 102 atoms): 132 to 150 s each on 16 vCPUs (AMD EPYC).", "optB88-vdW single point on a slab in our DFT code, with a search for lower electronic states, 2 runs (90 to 102 atoms): 63 to 154 s each on 16 vCPUs (Intel Xeon).", "RPBE single point on a slab in our DFT code, with a search for lower electronic states, 2 runs (90 to 102 atoms): 38 to 100 s each on 16 vCPUs (AMD EPYC, Intel Xeon).", "searches for saddles and their ends with a learned potential, and not DFT (102 atoms): 20 s on one shared H100.", "rev-vdW-DF2 force constants of an adsorbate by finite differences in our DFT code, 2 runs (102 atoms): 566 to 2,760 s each on 16 vCPUs (AMD EPYC, Intel Xeon)."]}